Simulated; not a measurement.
{"formula": "Y2Pd3Ga4", "space_group": "Cmce", "property": "plasma frequency and Fermi velocity", "method": {"name": "r²SCAN", "program": "The DFT code and BoltzTraP2 26.3.1", "known_error": "In our tests on 28 metals, its plasma frequencies missed the measured ones by 13% in the median and were mostly too high, most of all in the magnets Fe and FeSn, at 1.7 and 2.6 times the measured."}, "notes": ["BoltzTraP2 interpolated the bands from 5616 irreducible k-points. The sums over the Fermi surface are at 300 K, without spin–orbit coupling. The plasma frequency is Drude's, unscreened. All electrons are taken to have one mean free path λ, which isn't calculated. Correlations that make electrons heavier are left out."], "structure": {"cell": {"a": 5.717, "b": 15.063, "c": 7.528}, "sites": [["Y", "8f", 0, 0.11, 0.4088], ["Pd", "4a", 0, 0, 0], ["Pd", "8e", 0.25, 0.2685, 0.25], ["Ga", "8e", 0.25, 0.439, 0.25], ["Ga", "8f", 0, 0.178, 0.0196]], "relaxed_in": "r²SCAN", "starting_structure": "a calculated one from the Alexandria database"}, "values": {"plasma_frequency_eV": 3.17, "rms_fermi_velocity_1e5_m_per_s": 3.81, "resistivity_times_mean_free_path_1e-16_ohm_m2": 20.5, "lowest_plasma_frequency_eV": 2.76, "highest_plasma_frequency_eV": 3.55, "resistivity_times_mean_free_path_along_best_axis_1e-16_ohm_m2": 16.4, "resistivity_times_mean_free_path_along_worst_axis_1e-16_ohm_m2": 23.6}, "ground_state": {"method": "r²SCAN", "program": "dft", "energy_above_hull_meV_per_atom": 51, "magnetic_order": "none"}, "notes_on_the_results": {"notes": ["The plasma frequency is 3.55 eV along a, 3.15 along b and 2.76 along c, with a root mean square of 3.17. On their own k-mesh, these sums have 0.48 states per eV and atom at the Fermi level.", "The resistivity times λ is 16.4 × 10⁻¹⁶ Ω m² along a, 23.2 along b and 23.6 along c, with a harmonic mean of 20.5."]}, "run_times": {"this_property": ["r²SCAN single point with band energies, 18 runs (18 atoms, 160 k-points): from 32 s (bands at 136 k-points) to 2.1 min (bands at 936 k-points) on 16 vCPUs, summing to 22 min.", "BoltzTraP2, band interpolation and Boltzmann transport, 5 runs (18 atoms, 8 bands): from 3 s (50 irreducible k-points) to 32 s (1,994 irreducible k-points) on 4 vCPUs (AMD EPYC), summing to 48 s.", "BoltzTraP2, band interpolation and Boltzmann transport (18 atoms, 8 bands, 5,616 irreducible k-points): 1.7 min on 32 vCPUs (Intel Xeon).", "Together these used 6.8 vCPU-hours."]}}